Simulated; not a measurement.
{"formula": "C2H9GeNO", "space_group": "Pnma", "property": "band gap", "method": {"name": "HSE06, without phonons or spin–orbit coupling, but for the values that name the coupling", "program": "dft", "known_error": "In our tests on crystals of molecules or rare-gas atoms, HSE06's gap was 2 to 4.6 eV narrower than our G₀W₀'s and 3.8 narrower than one measured band gap, though 0.3 above one edge of absorption."}, "notes": ["HSE06's band edges were sought on its k-mesh, at points where the ground state's bands lie at or near their edges, and where its own levels pointed to a narrower gap. So a place that symmetry doesn't fix is usually taken from those bands, and is only rough.", "Coordinates of k are in the reciprocal axes of the conventional cell."], "values": {"band_gap_eV": 4.93, "gap_type": "indirect", "valence_top_at": "zone-boundary point k = (0, 0.5, 0)", "conduction_bottom_at": "near k = (0, 0, 0.15)", "least_direct_gap_eV": 4.97, "least_direct_gap_at": "near k = (0, 0, 0.08)", "band_gap_with_spin_orbit_eV": 4.94}, "structure": {"cell": {"a": 7.913, "b": 9.465, "c": 6.941}, "sites": [["N", "4c", 0.244, 0.25, 0.1089], ["H", "4c", 0.1302, 0.25, 0.5773], ["H", "8d", 0.0123, 0.6152, 0.1448], ["H", "8d", 0.0414, 0.6198, 0.661], ["H", "8d", 0.2013, 0.6202, 0.8411], ["H", "8d", 0.2379, 0.5309, 0.6204], ["Ge", "4c", 0.0725, 0.25, 0.7863], ["C", "8d", 0.1784, 0.6231, 0.686], ["O", "4c", 0.2796, 0.25, 0.9034]], "relaxed_in": "r²SCAN+rVV10", "starting_structure": "a measured one from the Crystallography Open Database"}, "ground_state": {"method": "r²SCAN+rVV10", "program": "dft", "energy_above_hull_meV_per_atom": 333, "band_gap_eV": 3.86, "magnetic_order": "none"}, "notes_on_the_results": {"notes": ["The gap with spin–orbit coupling is HSE06's, plus the 0.01 eV that the coupling adds to the gap in r²SCAN on this structure.", "The remaining notes are on the crystal's structure and ground state.", "Its volume ends 7% smaller than in the measured structure from which it began. The calculation leaves out thermal and zero-point expansion."]}, "run_times": {"this_property": ["HSE06 single point with band energies (56 atoms, 12 k-points, bands at 8 k-points): 22 s on 16 vCPUs (AMD EPYC).", "r²SCAN single point (56 atoms, 24 k-points): 17 s on 4 vCPUs (AMD EPYC).", "r²SCAN single point (56 atoms, 72 k-points): 11 s on 16 vCPUs (AMD EPYC).", "r²SCAN single point with band energies, 3 runs (56 atoms, 24 k-points): from 8 s (bands at 7 k-points) to 19 s (bands at 59 k-points) on 16 vCPUs (AMD EPYC), summing to 40 s.", "r²SCAN+SOC single point with band energies (56 atoms, 24 k-points, with a search for the band edges over many further k-points): 26 s on 16 vCPUs (AMD EPYC).", "Together these used 28 vCPU-minutes.", "Of these, the runs added for a study of the band edges with spin–orbit coupling (methods run: r²SCAN, r²SCAN+SOC) used 22 vCPU-minutes.", "A calculation may also rest on runs that weren't added for it."]}}